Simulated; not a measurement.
{"formula": "SrMg2S3", "space_group": "P-3m1", "property": "point defect", "of": {"defect": "La on Sr's site"}, "method": {"name": "HSE06 supercell at one k-point, with the atoms held where r²SCAN left them after a search in PBEsol, and corrected for its size", "program": "VASP 6.6.1, with our DFT code for the band gap and the permittivities, and pydefect 0.10.1 for the correction"}, "notes": ["Charges from +1 to −3 were calculated, in a supercell of 54 atoms whose images lie 11.6 Å apart. There, at one mean-value k-point, away from Γ, VASP relaxed 18 defect structures with PBEsol, and then, with r²SCAN, the best at each charge that the defect held. A relaxation stops, often at its first step in the second functional, once it is predicted to gain under 4 meV more in the first or 8 meV in the second, and that gain is counted. One that runs out of steps may have up to 50 meV left. The size correction (after Kumagai and Oba) uses a static permittivity of 13.7 to 15.2 by axis.", "VASP then ran HSE06 on five of the defect's structures and on the perfect cell, with the atoms held. Those are the states that were stable in r²SCAN or might become so, with any other spin that lay lowest in PBEsol but that neither of the two could hold, and the hybrid hasn't tested any other charge. The valence-band top is the perfect cell's highest level, moved by r²SCAN's step from its k-point to the true top, and the gap of 3.5 eV is HSE06's by our DFT code.", "Where La has a partly filled d or f shell, its levels are less sure, since its structures and spins come from semilocal functionals, and a hybrid too can misplace such a shell.", "Each charge's spin was chosen at a k-point that splits degenerate levels, and in PBEsol unless another came close there, so a higher one may be the true one. Only the nearest neighbours are listed, so longer bonds may be left out.", "The remaining notes are on the crystal's structure and ground state.", "The gap in r²SCAN is typically 20 to 30% too narrow, by our tests."], "caution": "Some of these results are doubtful; see the notes after them.", "structure": {"cell": {"a": 3.875, "c": 9.542}, "sites": [["Sr", "1a", 0, 0, 0], ["Mg", "2d", "1/3", "2/3", 0.3461], ["S", "1b", 0, 0, 0.5], ["S", "2d", "1/3", "2/3", 0.8029]], "relaxed_in": "r²SCAN", "starting_structure": "a calculated one from the Open Quantum Materials Database"}, "values": {"host_band_gap_eV": 3.54, "stable_charges": null, "transition_levels": [{"charges": "+1/0", "above_valence_band_eV": null, "below_conduction_band_eV": null}, {"charges": "0/-1", "above_valence_band_eV": null, "below_conduction_band_eV": null}]}, "ground_state": {"method": "r²SCAN", "program": "our DFT code", "energy_above_hull_meV_per_atom": 76, "magnetic_order": "none"}, "notes_on_the_results": {"notes": ["The study in r²SCAN has these doubts. At a charge of 0 the electron settles on La, whose empty 4f levels r²SCAN puts too low, so that charge's energy and levels aren't settled. The hybrid ran only on its structures, so a level beside a charge of 0 isn't settled here either.", "As the Fermi level rises through the gap, the defect's charge seems to go from +1 to 0, then −1. (+1/0) isn't settled, and came out 3.05 eV above the valence-band top and 0.49 eV below the conduction-band bottom. (0/−1) isn't settled, and came out 3.36 eV above the valence-band top and 0.18 eV below the conduction-band bottom.", "Counting from the valence-band top, the study from r²SCAN's energies, in the same gap, has (+1/0) at 2.85 eV. That study's energy at a charge of 0 isn't plain r²SCAN's, whose self-interaction tends to spread a carrier. The trapped electron's energy is taken from its orbital, as calculated in the same structure without that carrier. Not all of that study's levels are settled.", "At a charge of +1, it has 6 S at 2.87 Å, where Sr had 6 S at 2.92 Å. At a charge of 0, with one unpaired electron and 60% of the atoms' spin on one La, it has 6 S at 2.88 to 2.92 Å, where Sr had 6 S at 2.92 Å. At a charge of −1, with two unpaired electrons and 62% of the atoms' spin on one La, it has 6 S at 2.94 to 2.97 Å, where Sr had 6 S at 2.92 Å.", "With self-interaction taken out, the study in r²SCAN traps an electron 0.69 eV from the conduction-band bottom, at a charge of 0. Methods can differ by half an eV or more on such a carrier, even on one structure.", "No starting structure put a second electron into the first one's distortion, so a state with two may lie lower than any here, which would deepen its level or add one.", "HSE06 often makes so wide a gap too narrow, by a few tenths of an eV or, in the widest, by over 2 eV, so levels may lie further from one edge or both than is given, and one just inside the true gap may be missed."], "on_the_method": {"known_error": "Twenty donors' levels were 0.13 eV from measured ones on average, but the eight deeper than 0.1 eV were 0.3 off and the worst 1.2."}}, "run_times": {"this_property": ["Our DFT code, r²SCAN single point (6 atoms, 72 k-points): 7 s on 4 vCPUs (Intel Xeon).", "Our DFT code, HSE06 single point with band energies (6 atoms, 50 k-points, bands at 2 k-points): 9 s on 16 vCPUs (AMD EPYC).", "Our DFT code, r²SCAN single point with band energies (6 atoms, 144 k-points, bands at 4 k-points): 8 s on 4 vCPUs (Intel Xeon).", "Our DFT code, r²SCAN DFPT Γ-point phonons, permittivity and Born charges with their ground state (6 atoms, 72 k-points, further k-points of its own for the field's response): 21 s on 4 vCPUs (Intel Xeon).", "pydefect, finite-size charge corrections, 28 runs: 2 to 4 s each on 4 vCPUs (AMD EPYC), summing to 78 s.", "Its runs, timed or not, include those on the perfect crystal, and the semilocal search for the defect's structures."]}}